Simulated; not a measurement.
{"formula": "AlPO4", "space_group": "I-4", "property": "relaxed structure and formation energy", "method": {"name": "r²SCAN", "program": "dft", "known_error": "On oxides and halides in our tests, it missed measured formation enthalpies by 0.07 eV per atom and volumes by 1% on average. Its competing phases and elements may have used any of our builds. Put on one zero, their energies agreed within 0.13 meV per atom in nine of ten, but about one magnetic run in fifty ended in another state."}, "notes": ["A learned potential took the relaxation's first steps, and DFT finished it. No distortion of lower symmetry was looked for, except any that an order of spins or orbitals brings, so the crystal may be unstable against one.", "The hull is built from a list of measured and predicted phases of these elements, in the same method. Most of those were relaxed by a learned potential and then loosely by DFT, which in a few left the potential's cell as it was.", "The formation energy is relative to fcc Al, black P (measured enthalpies usually start from red P or else from white P, which lies higher) and O₂ molecules.", "A real form can lie above another if it is made at high pressure or temperature. DFT can also misrank two forms, as r²SCAN puts rutile above anatase, and hcp Co above bcc.", "The gap in r²SCAN is typically 20 to 30% too narrow, by our tests."], "values": {"formation_energy_eV_per_atom": -2.853, "energy_above_hull_meV_per_atom": 7, "cohesive_energy_eV_per_atom": 5.91, "band_gap_eV": 6.49, "gap_is_direct": true, "least_direct_gap_eV": 6.49, "density_g_per_cm3": 2.19, "volume_Å3_per_atom": 15.41, "magnetic_order": "none", "dimensions_of_bonding": 3, "is_polar": false, "nearest_neighbours_Å": {"P–O": 1.53, "Al–O": 1.74}, "neighbours": {"Al": "4 O at 1.74 Å [AlO₄ tetrahedron]", "P": "4 O at 1.53 Å", "O": "1 P at 1.53 Å and 1 Al at 1.74 Å (P–O–Al 144°)"}, "lowest_mixture_of_other_formulas": [{"formula": "AlP3O9", "space_group": "P2_1/c", "share_of_atoms": 0.542, "formation_energy_eV_per_atom": -2.554, "structure_is_from": "the Materials Project"}, {"formula": "Al3O3(PO4)", "space_group": "R3m", "share_of_atoms": 0.458, "formation_energy_eV_per_atom": -3.046, "structure_is_by_analogy": true}], "energy_above_that_mixture_meV_per_atom": -74}, "measured": ["Measured on AlPO4 (berlinite, P3121): density 2.618 g/cm³ (calculated from X-ray cell).", "Measured on AlPO4 (hexagonal, P3121): density 2.59 g/cm³ (298 K).", "Measured on AlPO4 (phase not stated): density 2.59 g/cm³ (288 to 298 K).", "Measured on AlPO4 (berlinite, P3121): formation enthalpy -1733.9 kJ/mol (single crystal, 298 K).", "Measured on AlPO4 (phase not stated): formation enthalpy -1733.8 kJ/mol, or -2.9949 eV/atom (single crystal, 298 K).", "Measured on AlPO4 (phase not stated): formation enthalpy -1733.8 kJ/mol (single crystal, 298 K).", "Measured on AlPO4 (phase not stated): optical gap 8.1 eV.", "Measured: volume 12.94 Å³/atom (diffraction)."], "structure": {"cell": {"a": 5.003, "c": 7.388}, "sites": [["Al", "2a", 0, 0, 0], ["P", "2c", 0, 0.5, 0.25], ["O", "8g", 0.0995, 0.2696, 0.1323]], "relaxed_in": "r²SCAN", "before_relaxation": {"source": "a calculated one from the Materials Project", "space_group": "I-4", "cell": {"a": 5.021, "c": 7.378}, "sites": [["Al", "2a", 0, 0, 0], ["P", "2c", 0, 0.5, 0.25], ["O", "8g", 0.0944, 0.2695, 0.1324]]}}, "notes_on_the_results": {"notes": ["Through its 4 O, Al shares corners with 4 P. Through its 4 O, P shares corners with 4 Al.", "The crystal lies 7 meV per atom above another structure of this formula, a measured one (COD 9010367) in space group P3_121. That structure has a formation energy of −2.860 eV per atom and 12.9 Å³ per atom, and is listed with 18 atoms in its primitive cell. On its own mesh of k-points, that structure's gap is 6.5 eV in r²SCAN.", "The relaxed crystal is itself among the listed phases, one from the Materials Project, and the Materials Project or the COD lists a sample in its space group.", "No moments survive from a start with parallel spins.", "The band gap is direct, at Γ."]}, "run_times": {"relaxation_and_ground_state": ["r²SCAN single point, 2 runs (6 atoms): 7 s (5×5×5 k-mesh, spin-polarised) and 8 s (432 k-points) on 4 vCPUs (AMD EPYC).", "r²SCAN relaxation (6 atoms, 5×5×5 k-mesh, 5 steps): 7 s on 4 vCPUs (AMD EPYC).", "r²SCAN single point with band energies, 2 runs (6 atoms, 5×5×5 k-mesh): 5 s (bands at 3 k-points) and 7 s (bands at 78 k-points) on 4 vCPUs (AMD EPYC).", "Together these used 2.3 vCPU-minutes."]}}